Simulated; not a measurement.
{"material": "BaZrO₃/BaSnO₃ on BaSnO₃(001)", "family": "junctions of perovskite oxides", "design": {"substrate": "BaSnO3", "face": "001", "first": "BaZrO3", "second": "BaSnO3"}, "junction": "BaZrO₃/BaSnO₃ on BaSnO₃(001)", "structure": "perovskite", "substrate": "BaSnO₃", "face": "(001)", "method": {"program": "dft", "version": "0.2.0 for most permittivities and relaxations of superlattices", "settings": "PAW at 520 eV. Each layer is relaxed in r²SCAN as a strained bulk crystal. Its band edges are those of a dielectric-dependent hybrid, which is PBE0 with its share of exact exchange set once to the inverse of the layer's electronic permittivity in r²SCAN. r²SCAN adds the shifts from a finer k-mesh and from spin–orbit coupling. The potentials at the atoms of an r²SCAN superlattice line up the two layers, whose middles are held while the interfaces relax, and the barriers are the mean of its two interfaces'."}, "check_against_measurements": {"summary": "The barrier for holes was compared with five measured junctions (Schafranek et al., 2011; Treske et al., 2015; Baniecki et al., 2017; Kim et al., 2019; Hoffmann et al., 2026), which are too few for a verdict. Two of the five are photoemission values that their authors think 0.3 and 0.4 eV too small, and two more junctions were left out since laboratories disagree. Its mean error was 0.58 eV in a value, more than the measured values' mean size of 0.34 eV, and 0.43 eV in a change between two junctions, which beats predicting no change (0.73 eV) only through one of the five. Two barriers calculated as 1.1 eV were measured as 0.16 and 0.30 eV, and one calculated as −0.54 eV as 0.15 eV. HSE06, which hadn't been chosen beforehand, did better on the same five, with 0.37 eV in a value and 0.16 eV in a change. The barrier for electrons did worse than predicting no change, with a mean error of 1.2 eV on six junctions, whose values were derived from valence offsets and gaps, or from tunnelling fits that their authors call underestimates (Kim et al., 2017 and 2019; Cho et al., 2021). Alloys and the gaps are unchecked.", "properties": {"barrier for holes": {"bar": "missed, with too few cases, an error in a change of 0.43 eV, against a bar of 0.35 and 0.73 for predicting no change, and an error in a value of 0.58 eV, against a bar of 0.17", "least_change_taken_as_resolved": "0.75 eV"}}, "failed": {"barrier for electrons": "an error in a change of 0.83 eV, against a bar of 0.13 and 0.27 for predicting no change"}}, "warnings": "An alloy is one small ordered cell, the interfaces are undoped, and the atoms don't vibrate. Whether a layer could be grown, or would relax its strain, separate or take another structure, is untested. Each bulk layer keeps a centre of inversion, so a ferroelectric is calculated unpolarised. The superlattice's free planes can polarise. In five junctions with a titanate, barring their moves in the plane changed the r²SCAN line-up by up to 0.05 eV. Relaxed in the DFT code's r²SCAN, eleven alloys' lattice constants lay from 0.1% below to 0.8% above the interpolated ones, so an alloy's strains can be out by that much. Two B cations in equal amounts are in rock-salt order, whose gap may be far from a random alloy's. The layers share an AO plane at one interface and a BO₂ plane at the other, and the barriers are the mean of the two. Those planes leave no charge even where the cations' valences differ, so any electron gas is left out.", "definitions": "The barrier for electrons is the second layer's conduction edge less the first's, and that for holes is the first's valence edge less the second's. Of the four methods, the last is the result, and the only one that the check against measurements speaks of. The substrate only sets the lattice in the plane. Strain is positive under tension, against a lattice that in an alloy is interpolated linearly between calculated ones.", "barriers_from_the_first_layer_into_the_second_eV": {"r²SCAN": {"electrons": -2.232, "holes": -0.019}, "HSE06": {"electrons": -2.36, "holes": 0.081}, "dielectric-dependent hybrid": {"electrons": -2.375, "holes": 0.114}, "that hybrid with spin–orbit coupling": {"electrons": -2.344, "holes": 0.11}}, "calculated_alignment": "staggered (type II)", "layers": [{"material": "BaZrO₃", "is_an_ordered_model_of_an_alloy": false, "strains_along_the_cell_vectors_in_the_plane_percent": [-1.77, -1.77], "principal_strains_in_the_plane_percent": [-1.77, -1.77], "strain_along_the_growth_percent": 1.16, "mean_bonds_A": {"Zr–O": 2.094}, "mean_B_O_B_angles_degrees": {"in the plane": 167.8, "across the plane": 179.9}, "electronic_permittivity_r2scan": 4.5, "share_of_exact_exchange": 0.222, "orbitals_of_the_edges_r2scan": {"valence": {"O 2p": 0.99}, "conduction": {"O 2p": 0.009, "Zr 4d": 0.991}}, "gap_eV": {"r²SCAN": 3.818, "HSE06": 4.793, "dielectric-dependent hybrid": 5.29, "that hybrid with spin–orbit coupling": 5.264}, "structure_before_relaxing_A": {"symbols": ["O", "O", "O", "O", "O", "O", "O", "O", "O", "O", "O", "O", "Zr", "Zr", "Zr", "Zr", "Ba", "Ba", "Ba", "Ba"], "cell": [[5.842, 0.0, 0.0], [0.0, 5.842, 0.0], [0.0, 0.0, 8.50037]], "positions": [[1.31445, 1.60655, -0.212518], [4.23545, 1.31445, 0.212518], [1.60655, 4.52755, -0.212518], [4.52755, 4.23545, 0.212518], [0.292089, 0.0, 2.125092], [2.628911, 2.921, 2.125092], [1.60655, 1.31445, 4.462703], [4.52755, 1.60655, 4.037667], [1.31445, 4.23545, 4.462703], [4.23545, 4.52755, 4.037667], [-0.292089, 0.0, 6.375277], [3.213089, 2.921, 6.375277], [0.0, 0.0, 0.0], [2.921, 2.921, 0.0], [0.0, 0.0, 4.250185], [2.921, 2.921, 4.250185], [2.921, 0.0, 2.125092], [0.0, 2.921, 2.125092], [2.921, 0.0, 6.375277], [0.0, 2.921, 6.375277]]}, "structure_after_relaxing_A": {"symbols": ["O", "O", "O", "O", "O", "O", "O", "O", "O", "O", "O", "O", "Zr", "Zr", "Zr", "Zr", "Ba", "Ba", "Ba", "Ba"], "cell": [[5.842, 0.0, 0.0], [0.0, 5.842, 0.0], [0.0, -0.000636, 8.507556]], "positions": [[1.304747, 1.615601, 8.508564], [4.225747, 1.304763, -0.001008], [1.616253, 4.536601, 8.508564], [4.537253, 4.225763, -0.001008], [-0.001619, -0.000159, 2.126889], [2.922619, 2.920841, 2.126889], [1.616253, 1.304445, 4.25277], [4.537253, 1.615919, 4.254786], [1.304747, 4.225445, 4.25277], [4.225747, 4.536919, 4.254786], [5.843619, -0.000477, 6.380667], [2.919381, 2.920523, 6.380667], [-0.0, 0.0, -0.0], [2.921, 2.921, 0.0], [0.0, -0.000318, 4.253778], [2.921, 2.920682, 4.253778], [2.920461, -0.000159, 2.126889], [0.000539, 2.920841, 2.126889], [2.921539, -0.000477, 6.380667], [-0.000539, 2.920523, 6.380667]]}}, {"material": "BaSnO₃", "is_an_ordered_model_of_an_alloy": false, "strains_along_the_cell_vectors_in_the_plane_percent": [0.0, 0.0], "principal_strains_in_the_plane_percent": [0.0, 0.0], "strain_along_the_growth_percent": 0.01, "mean_bonds_A": {"Sn–O": 2.066}, "mean_B_O_B_angles_degrees": {"in the plane": 180.0, "across the plane": 180.0}, "electronic_permittivity_r2scan": 4.35, "share_of_exact_exchange": 0.23, "orbitals_of_the_edges_r2scan": {"valence": {"O 2p": 1.0}, "conduction": {"O 2s": 0.264, "Sn 5s": 0.685, "Ba 5s": 0.006, "Ba 6s": 0.045}}, "gap_eV": {"r²SCAN": 1.566, "HSE06": 2.514, "dielectric-dependent hybrid": 3.029, "that hybrid with spin–orbit coupling": 3.031}, "structure_before_relaxing_A": {"symbols": ["O", "O", "O", "O", "O", "O", "O", "O", "O", "O", "O", "O", "Sn", "Sn", "Sn", "Sn", "Ba", "Ba", "Ba", "Ba"], "cell": [[5.842, 0.0, 0.0], [0.0, 5.842, 0.0], [0.0, 0.0, 8.262]], "positions": [[1.31445, 1.60655, -0.206546], [4.23545, 1.31445, 0.206546], [1.60655, 4.52755, -0.206546], [4.52755, 4.23545, 0.206546], [0.292106, 0.0, 2.0655], [2.628894, 2.921, 2.0655], [1.31445, 1.60655, 4.337546], [4.23545, 1.31445, 3.924454], [1.60655, 4.52755, 4.337546], [4.52755, 4.23545, 3.924454], [-0.292106, 0.0, 6.1965], [3.213106, 2.921, 6.1965], [0.0, 0.0, 0.0], [2.921, 2.921, 0.0], [0.0, 0.0, 4.131], [2.921, 2.921, 4.131], [2.921, 0.0, 2.0655], [0.0, 2.921, 2.0655], [2.921, 0.0, 6.1965], [0.0, 2.921, 6.1965]]}, "structure_after_relaxing_A": {"symbols": ["O", "O", "O", "O", "O", "O", "O", "O", "O", "O", "O", "O", "Sn", "Sn", "Sn", "Sn", "Ba", "Ba", "Ba", "Ba"], "cell": [[5.842, 0.0, 0.0], [0.0, 5.842, 0.0], [0.0, 0.0, 8.262715]], "positions": [[1.460458, 1.460565, 8.26254], [4.381458, 1.460435, 0.000175], [1.460542, 4.381565, 8.26254], [4.381542, 4.381435, 0.000175], [0.000294, 3.1e-05, 2.065679], [2.920706, 2.921031, 2.065679], [1.460458, 1.460565, 4.131533], [4.381458, 1.460435, 4.131183], [1.460542, 4.381565, 4.131533], [4.381542, 4.381435, 4.131183], [5.841706, -3.1e-05, 6.197037], [2.921294, 2.920969, 6.197037], [0.0, 0.0, 0.0], [2.921, 2.921, 0.0], [0.0, 0.0, 4.131358], [2.921, 2.921, 4.131358], [2.921014, 0.000143, 2.065679], [-1.4e-05, 2.921143, 2.065679], [2.920986, -0.000143, 6.197037], [1.4e-05, 2.920857, 6.197037]]}}], "superlattice": {"thicknesses_A": {"BaSnO₃": 22.7, "BaZrO₃": 27.6}, "atoms_held": [1, 3, 6, 8, 11, 14, 17, 20, 23, 26, 29, 31, 34, 36, 39, 42, 45, 48, 51, 53, 56, 59, 63, 66, 70, 73, 76, 79, 82, 85, 89, 92, 95, 98, 102, 105, 108, 111, 115, 118], "structure_before_relaxing_A": {"symbols": ["O", "O", "O", "O", "O", "O", "O", "O", "O", "O", "O", "O", "O", "O", "O", "O", "O", "O", "O", "O", "O", "O", "O", "O", "O", "O", "O", "O", "O", "O", "O", "O", "O", "Sn", "Sn", "Sn", "Sn", "Sn", "Sn", "Sn", "Sn", "Sn", "Sn", "Sn", "Ba", "Ba", "Ba", "Ba", "Ba", "Ba", "Ba", "Ba", "Ba", "Ba", "Ba", "O", "O", "O", "O", "O", "O", "O", "O", "O", "O", "O", "O", "O", "O", "O", "O", "O", "O", "O", "O", "O", "O", "O", "O", "O", "O", "O", "O", "O", "O", "O", "O", "O", "O", "O", "O", "O", "O", "O", "Zr", "Zr", "Zr", "Zr", "Zr", "Zr", "Zr", "Zr", "Zr", "Zr", "Zr", "Zr", "Zr", "Ba", "Ba", "Ba", "Ba", "Ba", "Ba", "Ba", "Ba", "Ba", "Ba", "Ba", "Ba", "Ba"], "cell": [[5.842, 0.0, 0.0], [0.0, 5.842, 0.0], [0.0, -0.002067, 50.372023]], "positions": [[1.460458, 1.458498, 50.371848], [1.460458, 1.460565, 8.26254], [1.460458, 1.460565, 16.525255], [4.381458, 1.460435, 8.26289], [4.381458, 1.460435, 16.525605], [1.460542, 4.379498, 50.371848], [1.460542, 4.381565, 8.26254], [1.460542, 4.381565, 16.525255], [4.381542, 4.381435, 8.26289], [4.381542, 4.381435, 16.525605], [0.000294, 3.1e-05, 2.065679], [0.000294, 3.1e-05, 10.328394], [0.000294, 3.1e-05, 18.591109], [2.920706, 2.921031, 2.065679], [2.920706, 2.921031, 10.328394], [2.920706, 2.921031, 18.591109], [1.460458, 1.460565, 4.131533], [1.460458, 1.460565, 12.394248], [1.460458, 1.460565, 20.656963], [4.381458, 1.460435, 4.131183], [4.381458, 1.460435, 12.393898], [4.381458, 1.460435, 20.656613], [1.460542, 4.381565, 4.131533], [1.460542, 4.381565, 12.394248], [1.460542, 4.381565, 20.656963], [4.381542, 4.381435, 4.131183], [4.381542, 4.381435, 12.393898], [4.381542, 4.381435, 20.656613], [5.841706, -3.1e-05, 6.197037], [5.841706, -3.1e-05, 14.459752], [2.921294, 2.920969, 6.197037], [2.921294, 2.920969, 14.459752], [2.921294, 2.920969, 22.722467], [-0.0, 0.0, -0.0], [-0.0, 0.0, 8.262715], [-0.0, 0.0, 16.52543], [2.921, 2.921, 8.262715], [2.921, 2.921, 16.52543], [-0.0, 0.0, 4.131358], [-0.0, 0.0, 12.394073], [-0.0, 0.0, 20.656788], [2.921, 2.921, 4.131358], [2.921, 2.921, 12.394073], [2.921, 2.921, 20.656788], [2.921014, 0.000143, 2.065679], [2.921014, 0.000143, 10.328394], [2.921014, 0.000143, 18.591109], [5.841986, 2.921143, 2.065679], [5.841986, 2.921143, 10.328394], [5.841986, 2.921143, 18.591109], [2.920986, -0.000143, 6.197037], [2.920986, -0.000143, 14.459752], [1.4e-05, 2.920857, 6.197037], [1.4e-05, 2.920857, 14.459752], [1.4e-05, 2.920857, 22.722467], [1.304747, 1.616078, 24.850363], [1.304747, 1.615442, 33.357919], [1.304747, 1.614806, 41.865475], [4.225747, 1.304604, 24.848347], [4.225747, 1.303968, 33.355903], [4.225747, 1.303332, 41.863459], [4.225747, 1.302696, 50.371015], [1.616253, 4.537078, 24.850363], [1.616253, 4.536442, 33.357919], [1.616253, 4.535806, 41.865475], [4.537253, 4.225604, 24.848347], [4.537253, 4.224968, 33.355903], [4.537253, 4.224332, 41.863459], [4.537253, 4.223696, 50.371015], [5.840381, -0.000318, 26.976244], [5.840381, -0.000954, 35.4838], [5.840381, -0.00159, 43.991356], [2.922619, 2.920682, 26.976244], [2.922619, 2.920046, 35.4838], [2.922619, 2.91941, 43.991356], [1.616253, 1.304286, 29.102125], [1.616253, 1.30365, 37.609681], [1.616253, 1.303014, 46.117237], [4.537253, 1.61576, 29.104141], [4.537253, 1.615124, 37.611697], [4.537253, 1.614488, 46.119253], [1.304747, 4.225286, 29.102125], [1.304747, 4.22465, 37.609681], [1.304747, 4.224014, 46.117237], [4.225747, 4.53676, 29.104141], [4.225747, 4.536124, 37.611697], [4.225747, 4.535488, 46.119253], [0.001619, -0.0, 22.722466], [0.001619, -0.000636, 31.230022], [0.001619, -0.001272, 39.737578], [0.001619, -0.001908, 48.245134], [2.919381, 2.920364, 31.230022], [2.919381, 2.919728, 39.737578], [2.919381, 2.919092, 48.245134], [-0.0, -0.000159, 24.849355], [-0.0, -0.000795, 33.356911], [-0.0, -0.001431, 41.864467], [2.921, 2.920841, 24.849355], [2.921, 2.920205, 33.356911], [2.921, 2.919569, 41.864467], [2.921, 2.921, 0.0], [-0.0, -0.000477, 29.103133], [-0.0, -0.001113, 37.610689], [-0.0, -0.001749, 46.118245], [2.921, 2.920523, 29.103133], [2.921, 2.919887, 37.610689], [2.921, 2.919251, 46.118245], [2.920461, -0.000318, 26.976244], [2.920461, -0.000954, 35.4838], [2.920461, -0.00159, 43.991356], [0.000539, 2.920682, 26.976244], [0.000539, 2.920046, 35.4838], [0.000539, 2.91941, 43.991356], [2.921539, -0.0, 22.722466], [2.921539, -0.000636, 31.230022], [2.921539, -0.001272, 39.737578], [2.921539, -0.001908, 48.245134], [5.841461, 2.920364, 31.230022], [5.841461, 2.919728, 39.737578], [5.841461, 2.919092, 48.245134]]}, "structure_after_relaxing_A": {"symbols": ["O", "O", "O", "O", "O", "O", "O", "O", "O", "O", "O", "O", "O", "O", "O", "O", "O", "O", "O", "O", "O", "O", "O", "O", "O", "O", "O", "O", "O", "O", "O", "O", "O", "Sn", "Sn", "Sn", "Sn", "Sn", "Sn", "Sn", "Sn", "Sn", "Sn", "Sn", "Ba", "Ba", "Ba", "Ba", "Ba", "Ba", "Ba", "Ba", "Ba", "Ba", "Ba", "O", "O", "O", "O", "O", "O", "O", "O", "O", "O", "O", "O", "O", "O", "O", "O", "O", "O", "O", "O", "O", "O", "O", "O", "O", "O", "O", "O", "O", "O", "O", "O", "O", "O", "O", "O", "O", "O", "O", "Zr", "Zr", "Zr", "Zr", "Zr", "Zr", "Zr", "Zr", "Zr", "Zr", "Zr", "Zr", "Zr", "Ba", "Ba", "Ba", "Ba", "Ba", "Ba", "Ba", "Ba", "Ba", "Ba", "Ba", "Ba", "Ba"], "cell": [[5.842, 0.0, 0.0], [0.0, 5.842, 0.0], [0.0, -0.002067, 50.372023]], "positions": [[1.428608, 1.470959, 50.335783], [1.460458, 1.460565, 8.26254], [1.457822, 1.462522, 16.526836], [4.381458, 1.460435, 8.26289], [4.378799, 1.457325, 16.527098], [1.472701, 4.411956, 50.335733], [1.460542, 4.381565, 8.26254], [1.462995, 4.383521, 16.52683], [4.381542, 4.381435, 8.26289], [4.384007, 4.378333, 16.527106], [0.000117, -0.000462, 2.059018], [0.000294, 3.1e-05, 10.328394], [-5.7e-05, -0.000952, 18.593564], [2.9212, 2.920902, 2.077229], [2.920706, 2.921031, 10.328394], [2.920724, 2.920027, 18.593567], [1.463621, 1.455647, 4.126645], [1.460458, 1.460565, 12.394248], [1.479314, 1.439989, 20.665377], [4.386277, 1.463721, 4.126483], [4.381458, 1.460435, 12.393898], [4.400418, 1.478217, 20.665304], [1.455272, 4.378605, 4.126848], [1.460542, 4.381565, 12.394248], [1.441203, 4.361014, 20.665324], [4.378481, 4.386682, 4.126707], [4.381542, 4.381435, 12.393898], [4.362166, 4.399137, 20.66528], [5.841668, 0.000273, 6.19681], [5.841706, -3.1e-05, 14.459752], [2.921154, 2.921014, 6.197206], [2.921294, 2.920969, 14.459752], [2.920673, 2.919216, 22.725729], [0.000215, 0.000658, -0.038088], [0.0, 0.0, 8.262715], [-0.000106, -0.000552, 16.526765], [2.921, 2.921, 8.262715], [2.920923, 2.920446, 16.526765], [-8.4e-05, 0.00068, 4.126455], [0.0, 0.0, 12.394073], [-0.000207, -0.001399, 20.662065], [2.920926, 2.921674, 4.133901], [2.921, 2.921, 12.394073], [2.920818, 2.91957, 20.662063], [2.920879, 0.00209, 2.074397], [2.921014, 0.000143, 10.328394], [2.920773, -0.001008, 18.592388], [5.841619, 2.922913, 2.074414], [5.841986, 2.921143, 10.328394], [5.841769, 2.920003, 18.592384], [2.920964, 0.000446, 6.197616], [2.920986, -0.000143, 14.459752], [-8.3e-05, 2.921391, 6.197626], [1.4e-05, 2.920857, 14.459752], [-0.000396, 2.919411, 22.711431], [1.325549, 1.59341, 24.856284], [1.304747, 1.615442, 33.357919], [1.304615, 1.614881, 41.865813], [4.246601, 1.324007, 24.856164], [4.225747, 1.303968, 33.355903], [4.226324, 1.303864, 41.864036], [4.369154, 1.426602, 50.335625], [1.595087, 4.514525, 24.85618], [1.616253, 4.536442, 33.357919], [1.61577, 4.536231, 41.866055], [4.515986, 4.244922, 24.856124], [4.537253, 4.224968, 33.355903], [4.537, 4.225408, 41.864368], [4.413927, 4.367532, 50.335529], [5.841697, -0.001873, 26.97185], [5.840381, -0.000954, 35.4838], [5.841329, -0.000656, 43.996232], [2.920859, 2.919418, 26.971854], [2.922619, 2.920046, 35.4838], [2.921872, 2.919413, 43.98812], [1.614804, 1.304568, 29.100079], [1.616253, 1.30365, 37.609681], [1.603945, 1.316356, 46.115439], [4.535673, 1.613337, 29.100797], [4.537253, 1.615124, 37.611697], [4.524411, 1.602338, 46.116303], [1.305922, 4.225586, 29.100158], [1.304747, 4.22465, 37.609681], [1.317776, 4.237218, 46.115041], [4.227022, 4.534367, 29.100904], [4.225747, 4.536124, 37.611697], [4.238809, 4.523063, 46.115835], [-0.000359, -0.001711, 22.725734], [0.000782, -0.001049, 31.228231], [0.001619, -0.001272, 39.737578], [0.000656, -0.001909, 48.244421], [2.92009, 2.919846, 31.228227], [2.919381, 2.919728, 39.737578], [2.921189, 2.919022, 48.235705], [-0.000191, -0.001825, 24.851891], [0.0, -0.000795, 33.356911], [0.000187, -0.001003, 41.866067], [2.920815, 2.919188, 24.851891], [2.921, 2.920205, 33.356911], [2.920832, 2.919832, 41.863715], [2.921065, 2.921731, -0.032584], [-1e-05, -0.001454, 29.100909], [0.0, -0.001113, 37.610689], [0.000355, -0.000619, 46.121816], [2.920781, 2.91961, 29.100908], [2.921, 2.919887, 37.610689], [2.921289, 2.920346, 46.111264], [2.920798, -0.001658, 26.968418], [2.920461, -0.000954, 35.4838], [2.921273, -0.000606, 43.994475], [-0.000296, 2.919257, 26.968434], [0.000539, 2.920046, 35.4838], [-7.6e-05, 2.920291, 43.994507], [2.920585, -0.001586, 22.711414], [2.921002, -0.001202, 31.227684], [2.921539, -0.001272, 39.737578], [2.921076, 0.000637, 48.252364], [5.841862, 2.919816, 31.22768], [5.841461, 2.919728, 39.737578], [5.841553, 2.921259, 48.25231]]}}, "run_times": ["r²SCAN relaxation of a strained layer in the DFT code, 4 runs (20 atoms): 31 to 56 s each on 16 vCPUs (AMD EPYC, Intel Xeon).", "r²SCAN bands and permittivity of a strained layer in the DFT code, 2 runs (20 atoms): 57 to 230 s each on 16 vCPUs (AMD EPYC).", "r²SCAN, HSE06, dielectric-dependent hybrid and spin–orbit levels of a strained layer in the DFT code, 2 runs (20 atoms): 113 to 224 s each on 16 vCPUs (AMD EPYC).", "r²SCAN relaxation of the superlattice (120 atoms): 245 s on 16 vCPUs (Intel Xeon)."]}